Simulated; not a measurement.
{"material": "amorphous Hf₅₅Ta₄₅ oxide", "nominal_atomic_percent": {"Hf": 17.05, "O": 68.99, "Ta": 13.95}, "how_its_cells_were_made": "The learned potential PET-MAD-S 1.6 cooled 6 melts of about 100 atoms (starting temperature 4400 to 4500 K) at 98 to 99 K/ps, with its pressure corrected to DFT's, to 45% of their starting temperature, and then to 300 K in a few ps. VASP, in r²SCAN+rVV10 without spin, then relaxed each glass's atoms and volume at 0 K. Springs kept the hot anions from pairing. So fast a quench leaves more disorder than a real glass has, and the composition may really crystallise or unmix.", "cell": "Number 3 of 6. One cell's values scatter about the glass's.", "atoms_in_the_cell": {"Hf": 17, "O": 69, "Ta": 14}, "structure": {"method": "A learned potential's quench, last relaxed in r²SCAN+rVV10 by our DFT code.", "cubic_cell_side_angstrom": 10.755, "positions_angstrom": {"Hf": [[10.57, 1.65, 10.72], [7.06, 10.27, 1.44], [3.94, 4.57, 1.97], [8.73, 4.98, 9.27], [3.07, 1.01, 0.84], [3.7, 1.05, 7.14], [3.36, 2.36, 4.22], [6.17, 6.67, 0.96], [8.79, 0.84, 7.56], [0.67, 0.27, 5.64], [3.17, 3.39, 9.38], [8.96, 2.6, 4.81], [4.8, 9.15, 9.2], [3.48, 4.96, 5.84], [10.11, 10.57, 2.63], [0.73, 5.27, 4.08], [4.2, 8.79, 2.03]], "O": [[4.86, 2.59, 8.41], [2.17, 8.48, 2.43], [2.09, 2.84, 7.73], [2.52, 6.32, 4.48], [4.17, 4.26, 3.91], [0.17, 7.16, 4.35], [4.73, 0.89, 4.1], [6.76, 1.89, 0.75], [0.98, 0.28, 1.34], [10.11, 4.26, 5.22], [6.19, 8.59, 2.53], [7.97, 6.63, 2.8], [7.21, 1.78, 8.65], [6.8, 2.71, 4.91], [8.32, 6.76, 8.35], [10.4, 8.53, 1.51], [1.93, 1.86, 10.21], [6.41, 10.38, 10.16], [7.9, 5.47, 0.5], [4.38, 2.47, 0.06], [10.35, 1.33, 3.89], [8.05, 9.74, 8.05], [5.66, 4.82, 6.4], [7.8, 8.11, 0.58], [8.63, 7.92, 5.63], [10.42, 5.71, 2.23], [4.21, 0.38, 9.2], [10.09, 1.3, 8.95], [1.84, 0.15, 7.62], [10.3, 4.31, 8.28], [4.37, 9.82, 6.97], [6.09, 7.09, 4.89], [10.52, 1.95, 6.35], [5.94, 4.47, 1.57], [6.89, 4.48, 8.43], [4.09, 6.81, 6.53], [5.77, 7.86, 7.93], [5.07, 8.26, 0.21], [3.02, 9.7, 0.44], [2.51, 0.93, 5.39], [0.36, 3.58, 0.41], [3.78, 4.99, 8.19], [1.85, 8.83, 6.09], [1.92, 4.95, 2.42], [1.67, 7.06, 0.17], [3.86, 8.7, 4.26], [3.02, 2.42, 2.25], [5.52, 5.99, 9.96], [1.55, 5.34, 6.63], [10.11, 6.14, 10.53], [4.41, 6.56, 2.0], [1.84, 3.62, 4.94], [9.09, 0.47, 0.98], [6.44, 9.53, 5.1], [0.62, 9.76, 4.04], [8.37, 0.69, 5.52], [2.94, 8.44, 8.81], [8.78, 3.25, 10.54], [2.81, 4.69, 0.11], [8.53, 9.34, 3.03], [8.27, 2.92, 6.81], [4.92, 10.69, 1.6], [4.18, 2.87, 6.07], [0.03, 7.71, 7.89], [7.27, 0.73, 3.03], [0.56, 9.57, 9.75], [10.27, 9.99, 6.97], [5.84, 1.11, 6.64], [8.57, 3.31, 2.82]], "Ta": [[7.62, 3.53, 1.28], [0.99, 5.25, 0.75], [1.77, 8.12, 4.34], [5.84, 1.43, 9.85], [6.46, 0.72, 4.73], [6.34, 3.05, 6.91], [9.02, 8.27, 7.44], [0.62, 3.74, 6.86], [1.32, 8.83, 0.53], [5.45, 5.91, 8.09], [7.51, 8.01, 4.08], [4.89, 8.39, 5.81], [1.39, 9.09, 8.02], [9.2, 7.01, 1.28]]}}, "density": {"method": "The volume that VASP's r²SCAN+rVV10 gave after the learned potential's quench.", "known_error": "It was 4% from the measured density (root mean square) in 45 oxide glasses and dense films.", "g_per_cm3": 8.91}, "thermal_conductivity": {"method": "Calculated by the harmonic theory of Allen and Feldman, in r²SCAN+rVV10 without spin, by our plane-wave PAW DFT code. That relaxed the cell's atoms again at its volume, to 0.003 eV/Å, and found its force constants by perturbation theory, at 500 eV and Γ. They were interpolated to 4×4×4 wavevectors, with the long-ranged forces of the Born charges. A mode's diffusivity sums its couplings to the others by the heat flux, and we gave that sum's delta function a Gaussian's standard deviation of 1.1 meV, which is four spacings of the lower half of the modes. The modes have Bose–Einstein statistics, and the structure is frozen at every temperature. Anharmonicity, the long free paths of sound waves, any electrons' heat and a film's interfaces are left out.", "known_error": "It usually reads low, and it failed its check on films. For about 55 bulk oxide glasses at room temperature, it gave a median 0.8 of the measured value, and 0.65 to 1.1 for eight in ten. About a quarter of those were measured as diffusivities, which we multiplied by our own heat capacities. For 19 oxide and nitride films the median was 0.8 too, but that range was 0.5 to 1.6, and it predicted the changes between one laboratory's films no better than assuming none. In–Zn and In–Ga–Zn oxides read 0.45 to 0.75, and no oxide of Hf or Zr could be checked. Other temperatures are nearly unchecked, and the cold values can be much lower still, as Si₃N₄'s was at 100 K.", "at_300_k_w_per_m_k": 0.791, "along_x_y_and_z_at_300_k_w_per_m_k": [0.803, 0.747, 0.822], "by_temperature_w_per_m_k": {"100 K": 0.388, "150 K": 0.532, "200 K": 0.644, "250 K": 0.728, "300 K": 0.791, "400 K": 0.872, "500 K": 0.918, "600 K": 0.946}}, "dielectric_response": {"method": "Perturbation theory in r²SCAN+rVV10 by our DFT code, on a shifted 2×2×2 mesh, with the ions' part from the harmonic modes at Γ. One soft mode can dominate that part in a cell.", "known_error": "These weren't themselves checked against measurements. In 356 oxide cells both constants were a median 2% above those of a method in VASP, whose static constant erred by about 25% against measured oxides. That one was 1.6 to 1.8 times too high for five of nine films with much La or Zr, and only 0.4 to 0.6 of the four highest measured constants, those of Nb₂O₅, SrTa₂O₆, LaLuO₃ and a bismuth borate.", "electronic_dielectric_constant": 4.49, "static_dielectric_constant": 20.9, "mean_born_charges_e": {"Hf": 5.22, "O": -2.49, "Ta": 5.92}}, "run_times": ["r²SCAN+rVV10 relaxation, perturbation theory with a field and Allen–Feldman sums in our DFT code (100 atoms): 851 s on 16 vCPUs (AMD EPYC)."]}